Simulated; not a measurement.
{"material": "amorphous Si₃N₄", "defect": "As in place of N", "method": "These results are calculated by density functional theory, in the hybrid HSE06 unless a key names another functional. The film is modelled by 6 periodic cells, with no surface, which were chosen from 32 for a low energy, a wide gap and few dangling bonds. First learned NEP potentials quenched them from the melt at about 20 K/ps and a chosen density, with springs against gas molecules, and the learned PET-MAD-S 1.6 annealed those. r²SCAN then aged each by keeping whichever of over 100 local disturbances lowered it, and r²SCAN+rVV10 relaxed it to zero stress. Plain r²SCAN then relaxed its atoms once more. Each site is a random N atom of a cell. The film only relaxes about the defect, and isn't melted or annealed with it, so an impurity that was there during growth may be bonded otherwise. Our plane-wave PAW DFT code relaxed each charge at fixed volume and spin, first in r²SCAN (500 eV) from distorted starts and from the neighbouring charges' structures, and then in HSE06 (450 eV) from the best of those, at Γ. Spin–orbit coupling and zero-point motion are left out. Charged cells have Kumagai and Oba's correction, and vertical levels that of Gake et al., both in our own code, with the film's dielectric constants from perturbation theory in r²SCAN, at Γ in one to three of its cells.", "known_error": "In our tests, mostly on vacancies, H and main-group guests in oxides and nitrides, a site's thermodynamic level in HSE06 moved by 0.05 eV in VASP at the same structures (root mean square), by 0.2 in a cell four times as large, and by 0.2 with 60% more starts, which moved a mean of six sites by 0.1. Most hardly moved, and a few by 1 eV or more. Those starts moved HSE06's vertical levels by 0.4 eV, and formation energies in both HSE06 and r²SCAN by 0.2, apart from two sites in Si₃N₄. Where we compared them, HSE06's gaps of such cells lay from about 1.5 eV under measured ones (SiO₂ and AlN) to about 1 over (Nb₂O₅), so whether a level near an edge is in a real film's gap isn't settled.", "check_against_measurements": "We found no measured level of an identified defect in an amorphous nitride. In HSE06, eleven vertical levels in amorphous oxides were 0.9 eV from measured absorption, photoemission and detrapping energies (root mean square), which misses our bar of 0.6, though an absorption also has the attraction that these leave out. The error in a change was 1.2 eV, against 2.1 for predicting none. HSE06's thermodynamic levels in two silicate glasses failed against redox potentials in melts: under 80% of pairs were in order, and changes were worse than predicting none. A melt compensates each charge and these cells don't, and the errors follow the defect's charge, by about 1 eV for each unit.", "warnings": ["Some of these results are doubtful; see the notes after them."], "definitions": "A level is the Fermi level at which two relaxed charges are equal in energy, whatever barrier lies between them. A vertical level keeps the atoms of its first charge, and has no attraction between electron and hole. Each method's edges are its own highest filled and lowest empty levels of the same cell with nothing added. They can be tail states, and they and the film's own traps can lie on the miscoordinated atoms that a fast quench leaves. U is the level at which a charge gains an electron less that at which it loses one. It is given only at sites where every carrier is on or beside the defect, so its mean needn't be the difference of the mean levels. A carrier counts as spread if under about half of it lies in a sphere of 15 atoms' volume. So small a cell can't hold a shallow, hydrogen-like state. A state with no unpaired electron is spin-restricted. Each method has its own state of each charge, which is the lowest that it found, except that one with a spread carrier has to be 0.7 eV lower to count, and one with a carrier trapped elsewhere 0.5 eV. Charges that weren't tried can be lower, as the film itself can trap further carriers. A bond is any contact within 0.45 Å of the covalent radii's sum that no third atom bridges at over 80°. Formation energies have the Fermi level at the method's own valence edge, and exchange atoms with black As and N₂ molecules. They leave out what the glass itself gained, where undoing the defect shows a gain. An atom's spin or share is that in its Voronoi cell.", "charges_tried": ["+1", "0", "−1"], "site": "4 of 6", "place_angstrom": [5.85, 2.62, 10.38], "bonds_of_the_N_that_was_there_in_r2scan": "Si at 1.69, Si at 1.70, Si at 1.73 Å", "the_host_cells_atoms_by_number_of_bonds_in_r2scan": {"N": {"2": 3, "3": 56, "4": 5}, "Si": {"4": 46, "5": 2}}, "structure_before_relaxing_made_from_the_r2scan_host": {"lattice_angstrom": [[10.895, -0.11, -0.23], [-0.111, 10.593, 0.037], [-0.231, 0.037, 10.568]], "positions_angstrom": {"N1": [8.18, 4.23, 0.93], "N2": [6.52, 0.1, 9.46], "N3": [7.82, 9.2, 4.79], "N4": [3.16, 2.53, 0.58], "N5": [0.16, 4.86, 8.09], "N6": [5.73, 0.32, 6.84], "N7": [5.23, 3.56, 2.25], "N8": [5.9, 0.13, 4.06], "N9": [1.57, 10.33, 7.78], "N10": [7.11, 6.58, 0.59], "N11": [5.29, 4.15, 7.15], "N12": [2.09, 9.65, 10.44], "N13": [7.27, 9.54, 2.02], "N14": [4.32, 7.58, 6.56], "N15": [3.23, 3.65, 5.17], "N16": [2.48, 4.24, 2.72], "N17": [7.47, 2.34, 8.16], "N18": [1.25, 0.19, 2.22], "N19": [9.86, 2.35, 6.88], "N20": [9.54, 6.27, 9.98], "N21": [8.59, 1.46, 0.4], "N22": [4.88, 6.47, 9.06], "N23": [1.02, 7.09, 6.51], "N24": [9.58, 3.28, 4.01], "N25": [4.81, 5.26, 4.49], "N26": [6.9, 1.74, 2.34], "N27": [1.92, 1.7, 6.45], "N28": [6.91, 8.38, 7.76], "N29": [8.71, 10.39, 7.96], "N30": [4.51, 9.2, 8.72], "N31": [4.66, 8.19, 0.63], "N32": [4.71, 6.1, 1.79], "N33": [8.92, 7.16, 2.11], "N34": [7.29, 5.13, 8.63], "N35": [2.18, 9.92, 4.8], "N36": [9.76, 3.53, 9.56], "N37": [10.87, 2.75, 1.55], "N38": [7.17, 5.26, 3.31], "N39": [8.37, 8.78, 10.25], "N40": [7.79, 4.11, 5.99], "N41": [1.22, 1.8, 4.05], "N42": [1.27, 2.48, 8.97], "N43": [5.33, 8.03, 3.6], "N44": [9.33, 7.93, 6.5], "N45": [3.6, 4.05, 9.38], "N46": [-0.28, 8.82, 8.97], "N47": [2.66, 8.55, 2.48], "N48": [1.31, 4.8, 0.21], "N49": [10.42, 10.21, 5.78], "N50": [2.99, 6.85, 4.39], "N51": [9.47, 0.51, 3.03], "N52": [5.72, 2.46, 4.88], "N53": [2.82, 5.52, 7.28], "N54": [0.02, 5.5, 2.73], "N55": [2.38, 7.81, 8.79], "N56": [3.78, 1.49, 3.0], "N57": [8.13, 1.24, 5.53], "N58": [3.88, 1.31, 8.79], "N59": [9.49, 5.95, 4.81], "N60": [0.95, 4.51, 5.32], "N61": [0.29, 7.95, 4.06], "N62": [0.25, 8.2, 1.18], "N63": [6.75, 6.78, 5.57], "Si64": [7.53, 9.54, 8.91], "Si65": [2.08, 3.61, 10.06], "Si66": [6.29, 0.96, 5.51], "Si67": [5.5, 5.11, 2.94], "Si68": [5.27, 7.87, 7.98], "Si69": [10.62, 7.15, 2.35], "Si70": [8.03, 5.71, 1.96], "Si71": [4.94, 7.01, 5.02], "Si72": [5.34, 6.65, 0.23], "Si73": [1.35, 0.1, 6.06], "Si74": [7.65, 8.09, 6.18], "Si75": [7.79, 5.53, 4.99], "Si76": [4.2, 5.05, 8.19], "Si77": [5.13, 0.16, 8.33], "Si78": [10.46, 7.28, 5.35], "Si79": [6.63, 3.06, 1.33], "Si80": [-0.21, 3.17, 8.38], "Si81": [4.85, 3.74, 5.55], "Si82": [8.1, 0.59, 1.91], "Si83": [1.75, 2.88, 5.28], "Si84": [2.38, 0.58, 3.5], "Si85": [2.02, 8.28, 4.08], "Si86": [7.11, 1.65, 9.69], "Si87": [3.44, 8.7, 9.91], "Si88": [10.62, 5.05, 9.49], "Si89": [6.99, 3.97, 7.55], "Si90": [8.9, 2.9, 5.45], "Si91": [9.89, 9.35, 7.28], "Si92": [9.53, 2.9, 0.5], "Si93": [7.93, 5.56, 10.0], "Si94": [7.91, 8.21, 1.15], "Si95": [9.12, -0.08, 4.68], "Si96": [0.98, 4.37, 1.87], "Si97": [1.35, 9.15, 8.96], "Si98": [4.19, 7.75, 2.26], "Si99": [2.68, 7.22, 7.19], "Si100": [3.54, 2.98, 2.14], "Si101": [11.0, 1.32, 2.58], "Si102": [2.93, 5.1, 4.26], "Si103": [5.48, 1.63, 3.37], "Si104": [6.51, 9.3, 3.63], "Si105": [1.56, 9.36, 1.39], "Si106": [1.18, 5.39, 6.84], "Si107": [2.27, 1.35, 8.1], "Si108": [10.42, 4.69, 4.07], "Si109": [8.53, 1.32, 7.27], "Si110": [9.9, 7.98, 10.1], "Si111": [4.21, 2.55, 9.93], "As112": [5.85, 2.62, 10.38]}}, "gap_in_hse06_ev": 4.14, "gap_in_r2scan_ev": 3.26, "levels": [{"charges": "+1/0", "above_valence_edge_in_hse06_ev": -0.05, "below_conduction_edge_in_hse06_ev": 4.19, "above_valence_edge_in_r2scan_ev": -0.59, "notes_on_hse06": ["Here it lies below the valence edge, so charge +1 is at best metastable."]}, {"charges": "0/−1", "above_valence_edge_in_hse06_ev": 2.55, "below_conduction_edge_in_hse06_ev": 1.59, "above_valence_edge_in_r2scan_ev": 1.83, "notes_on_hse06": ["Here a carrier lies mainly on the film's atoms beyond the defect's first neighbours at charge −1, in a trap that the film has anyway or that the defect made."]}], "vertical_levels": [{"from_charge": "+1", "to_charge": "0", "above_valence_edge_in_hse06_ev": 1.84, "below_conduction_edge_in_hse06_ev": 2.3}], "states_in_hse06": [{"charge": "+1", "unpaired_electrons": 1, "carriers": "on or beside the defect", "formation_energy_in_r2scan_ev": 5.28, "correction_included_in_hse06_ev": 0.33, "bonds_of_the_added_As": "Si at 2.26, Si at 2.29, Si at 2.38 Å", "atoms_with_most_spin": [{"atom": "As112", "spin": 0.37}, {"atom": "N34", "spin": 0.29, "from_the_added_atom_angstrom": 2.6, "bonds": "Si at 1.62, Si at 1.65 Å"}], "other_minima": [{"uncorrected_energy_over_this_in_hse06_ev": -0.44, "unpaired_electrons": 1, "carriers": "some trapped elsewhere in the film"}], "unpaired_electrons_tried_in_either_method": [1], "starts": {"HSE06": 2, "r²SCAN": 19}, "largest_force_ev_per_angstrom": 0.019, "relaxed_positions_of_atoms_that_moved_over_0.15_angstrom": {"N1": [8.53, 4.1, 1.31], "N6": [5.93, 0.09, 6.91], "N7": [5.18, 3.45, 2.54], "N10": [7.13, 6.71, 0.41], "N20": [9.45, 6.48, 9.68], "N28": [7.05, 8.02, 8.14], "N38": [7.13, 5.09, 3.08], "N39": [8.44, 8.9, 10.32], "N42": [1.15, 2.37, 9.04], "N45": [3.3, 3.99, 9.16], "N48": [1.17, 4.85, 0.18], "N52": [5.65, 2.38, 5.01], "Si65": [1.9, 3.62, 10.05], "Si70": [8.11, 5.7, 1.7], "Si79": [7.03, 3.41, 2.04], "Si86": [7.27, 1.74, 9.74], "Si88": [10.46, 5.09, 9.43], "Si93": [7.74, 6.51, 9.26], "Si111": [4.05, 2.62, 9.88], "As112": [6.05, 3.58, 10.35]}}, {"charge": "0", "unpaired_electrons": 0, "lowest_of_the_charges_tried_at_fermi_levels": "below 2.55 eV", "formation_energy_in_r2scan_ev": 4.68, "bonds_of_the_added_As": "Si at 2.23, Si at 2.24, Si at 2.26 Å", "unpaired_electrons_tried_in_either_method": [0], "starts": {"HSE06": 1, "r²SCAN": 14}, "largest_force_ev_per_angstrom": 0.012, "relaxed_positions_of_atoms_that_moved_over_0.15_angstrom": {"N1": [8.77, 4.61, 0.44], "N5": [0.49, 4.89, 7.98], "N7": [4.98, 3.4, 2.56], "N9": [1.76, 10.19, 7.73], "N10": [6.94, 6.83, 0.62], "N15": [3.31, 3.68, 5.04], "N16": [2.33, 4.12, 2.67], "N19": [9.91, 2.44, 6.76], "N20": [10.07, 6.46, 9.48], "N23": [1.21, 7.11, 6.26], "N25": [5.13, 5.31, 4.57], "N30": [4.4, 9.14, 8.84], "N31": [4.63, 8.21, 0.94], "N32": [4.55, 6.0, 1.8], "N34": [8.03, 5.22, 7.95], "N36": [9.76, 3.49, 9.35], "N38": [7.06, 4.74, 2.5], "N40": [7.69, 3.96, 5.86], "N42": [1.19, 2.35, 8.96], "N43": [5.4, 7.92, 3.73], "N45": [3.35, 3.95, 9.13], "N46": [-0.22, 9.15, 9.08], "N48": [1.39, 4.88, 0.11], "N50": [2.87, 6.73, 3.98], "N52": [5.62, 2.35, 4.97], "N53": [2.97, 5.52, 7.06], "N55": [1.92, 7.38, 8.79], "N56": [3.68, 1.32, 2.98], "N59": [9.66, 5.83, 5.19], "N60": [1.08, 4.49, 5.13], "N61": [0.13, 7.98, 4.04], "N63": [7.02, 6.79, 5.77], "Si70": [7.97, 5.73, 1.46], "Si71": [5.38, 6.91, 5.18], "Si74": [7.73, 8.24, 6.29], "Si75": [8.2, 5.57, 6.16], "Si79": [6.54, 3.23, 1.83], "Si80": [-0.12, 3.26, 8.28], "Si83": [1.88, 2.79, 5.21], "Si84": [2.29, 0.43, 3.47], "Si85": [1.88, 8.21, 4.08], "Si87": [3.67, 9.06, 10.33], "Si88": [11.66, 5.91, 9.1], "Si89": [7.05, 3.83, 7.49], "Si92": [9.59, 3.0, 0.37], "Si93": [9.01, 5.08, 9.36], "Si98": [4.01, 7.55, 2.58], "Si100": [3.39, 2.85, 2.19], "Si102": [2.63, 5.02, 4.14], "Si103": [5.35, 1.57, 3.44], "Si106": [1.34, 5.37, 6.61], "As112": [6.07, 3.56, 10.2]}}, {"charge": "−1", "unpaired_electrons": 1, "carriers": "some trapped elsewhere in the film", "lowest_of_the_charges_tried_at_fermi_levels": "above 2.55 eV", "formation_energy_in_r2scan_ev": 6.52, "correction_included_in_hse06_ev": 0.06, "bonds_of_the_added_As": "Si at 2.23, Si at 2.24, Si at 2.26 Å", "atoms_with_most_spin": [{"atom": "Si87", "spin": 0.62, "from_the_added_atom_angstrom": 5.1, "bonds": "N at 1.67, N at 1.74, N at 1.75 Å"}], "other_minima": [{"uncorrected_energy_over_this_in_hse06_ev": 1.24, "unpaired_electrons": 1}, {"uncorrected_energy_over_this_in_hse06_ev": 1.45, "unpaired_electrons": 1, "carriers": "on or beside the defect"}], "unpaired_electrons_tried_in_either_method": [1], "starts": {"HSE06": 3, "r²SCAN": 19}, "largest_force_ev_per_angstrom": 0.016, "relaxed_positions_of_atoms_that_moved_over_0.15_angstrom": {"N1": [8.76, 4.61, 0.44], "N5": [0.48, 4.89, 7.98], "N7": [4.97, 3.4, 2.56], "N9": [1.77, 10.18, 7.74], "N10": [6.91, 6.84, 0.62], "N15": [3.31, 3.68, 5.04], "N16": [2.32, 4.12, 2.67], "N19": [9.91, 2.44, 6.77], "N20": [10.07, 6.46, 9.48], "N23": [1.21, 7.1, 6.25], "N25": [5.13, 5.31, 4.58], "N30": [4.38, 9.17, 8.91], "N31": [4.58, 8.2, 0.93], "N32": [4.54, 6.0, 1.81], "N34": [8.03, 5.22, 7.96], "N36": [9.75, 3.49, 9.35], "N38": [7.05, 4.74, 2.5], "N40": [7.68, 3.96, 5.86], "N43": [5.39, 7.92, 3.74], "N45": [3.36, 3.96, 9.15], "N46": [-0.18, 9.14, 9.08], "N47": [2.6, 8.69, 2.57], "N50": [2.86, 6.73, 3.98], "N52": [5.62, 2.36, 4.97], "N53": [2.96, 5.51, 7.06], "N55": [1.9, 7.35, 8.77], "N56": [3.67, 1.32, 2.99], "N59": [9.65, 5.83, 5.19], "N60": [1.07, 4.48, 5.13], "N61": [0.12, 7.97, 4.04], "N63": [7.01, 6.79, 5.77], "Si68": [5.22, 7.87, 8.13], "Si70": [7.95, 5.73, 1.45], "Si71": [5.36, 6.92, 5.19], "Si72": [5.23, 6.73, 0.34], "Si74": [7.72, 8.24, 6.3], "Si75": [8.19, 5.57, 6.16], "Si79": [6.53, 3.24, 1.83], "Si80": [-0.12, 3.26, 8.28], "Si83": [1.88, 2.78, 5.2], "Si84": [2.28, 0.41, 3.47], "Si85": [1.88, 8.2, 4.09], "Si87": [3.85, 9.52, 10.54], "Si88": [11.66, 5.92, 9.09], "Si89": [7.05, 3.83, 7.49], "Si92": [9.58, 3.0, 0.38], "Si93": [9.01, 5.08, 9.36], "Si96": [0.9, 4.44, 1.76], "Si97": [1.5, 9.04, 9.02], "Si98": [4.02, 7.58, 2.53], "Si100": [3.38, 2.84, 2.19], "Si102": [2.62, 5.02, 4.14], "Si103": [5.34, 1.57, 3.44], "Si106": [1.34, 5.37, 6.61], "As112": [6.07, 3.55, 10.2]}}], "notes_on_the_results": {"warnings": ["In Si₃N₄, in both HSE06 and r²SCAN, a longer search lowered a few sites of defects in place of N by 2 eV or more, as the network rebonded about them, so these formation energies are the least settled."]}}